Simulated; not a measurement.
{"property": "formation energy and charge levels of a defect in a 2D semiconductor or insulator", "host": "monolayer WSe₂ (2H)", "formula": "WSe2", "defect": "Nb on a site of W beside an adatom of H", "symbol": "Nb_W–H_ad", "series": ["Atoms on a site of W, beside an adatom of H, in monolayer WSe₂, with what is put in changing", "Monolayers with Nb on the site of a cation beside H as an adatom, with the host changing"], "method": "Plane-wave PAW DFT in our DFT code, on a free-standing monolayer that repeats only in its plane, with no symmetry and no vibrations. r²SCAN+rVV10 made 102 rough relaxations in a cell of 48 sites at one k-point, from different sites, remade bonds, random moves and net spins, and from the lowest neutral shapes among 120 relaxations in the learned potential PET-MAD and in another. r²SCAN+rVV10 relaxed the lowest few at each charge in the main cell of 108 sites at Γ, and HSE06, which has no dispersion here, relaxed the lowest few of those, and each charge's shape at the next. r²SCAN+rVV10 also tried HSE06's lowest. rev-vdW-DF2 relaxed only r²SCAN+rVV10's lowest, or failing that HSE06's. Each of these three functionals has its own lattice, which is held. Forces were brought under 0.025 eV/Å. The charges from −2 to +2 were tried. The screened hybrid is a single point on HSE06's structure. It is r²SCAN with a share of exact exchange that follows the sheet's calculated screening, from 6% at short range to 100% at long range. Spin–orbit coupling is only in the values that name it, which are single points with any moment along the normal. Each listed charge's lowest state in the main cell was tested by our DFT code's search for lower electronic states. A charged cell is corrected to a lone defect by our own form of the dielectric-slab correction (after Komsa and others, Phys. Rev. X 4, 031044), with r²SCAN+rVV10's static polarisabilities and the far atoms' potentials. The large cell has 243 sites.", "lab_check_and_known_error": "This kind missed its lab check for levels, sites and ionisation energies, and passed it for the type of doping. The levels were measured by tunnelling in Mo and W dichalcogenides on substrates, while these sheets are free, and are themselves uncertain by 0.1 to 0.35 eV. With spin–orbit shifts added, HSE06's one-electron levels missed 21 measured depths by 0.30 eV on average (14% of the gap, against a mark of 10%), mostly by being shallower, and ordered 87% of clearly different pairs rightly. Its charge transition levels missed 12 by 0.29 eV (15%), the screened hybrid's by 0.27 (14%), and both ordered only 55% rightly. HSE06 had the measured type of doping in 24 of 26 cases, and the site, shape or spin in 10 of 14, some of them measured on thicker crystals, and two hosts' ionisation energies missed by 3% on average. Before doubtful measurements were set aside those were 25 of 29, 10 of 15 and, for three hosts, 6%. No formation energy was checked against a measurement. In r²SCAN+rVV10, and mostly in Mo and W dichalcogenides, a cell about twice as large moved formation energies and levels by 0.02 eV on average (under 1% of the mean energy or gap), though a shallow carrier's can move by 0.2. In that functional VASP repeated 49 formation energies to 0.02 eV on average (0.7% of their mean size), and 99 levels to under 0.01 eV (0.3% of the gap). In 59 cases from across this kind, a search with three times the starts found an HSE06 state that was over 0.1 eV lower (4% of a typical gap) at 10 of 195 charges, by up to 0.85 eV, though at none in a Mo or W dichalcogenide.", "definitions": "A defect counts as named while its guests stay near their sites and no other atom leaves its own by most of a bond. Other defects of the same atoms, such as swaps, weren't searched in full. Charge transition levels are thermodynamic, between the lowest shapes and spins found at each charge, and include the weakly screened energy of charging a sheet in vacuum. Of the band gaps, only the screened hybrid's and G₀W₀'s have that energy too, so a level just beyond another method's edge (a negative depth) can be inside a free sheet's gap. The screened hybrid's depths can be a few tenths of an eV too large, as its gap is mostly wider than G₀W₀'s and lacks spin–orbit coupling. A substrate or a dielectric would narrow the gap, and make donors and acceptors shallower. A carrier spreads over the cell if its mean weight on the outer half of the atoms is over 60% of that on all. A charge that is only such a carrier isn't counted, and a method that doesn't hold a charge has no value for its levels. A defect that is positive at mid-gap acts as a donor, and one that is negative as an acceptor, while a neutral one may still be a deep trap. There two charges are given where a level lies within 0.1 eV, and a neutral defect's spread carrier counts as given up. The screening length is 2π times the in-plane polarisability. One-electron levels are Kohn–Sham eigenvalues above that method's valence band, aligned by the far atoms with no charge correction. They're among the ten bands on either side of the last filled one, less those that spread over the cell. Without spin or spin–orbit coupling each holds two electrons. HSE06's solid reservoirs have r²SCAN+rVV10's cells, which are scaled to its own minimum unless they hold layers, chains or molecules. In a limit that is rich in one of the host's elements, the monolayer sets the other's, and no further compound is considered. A method in which the monolayer is unstable against its elements has no such limits. Heights count from the bent sheet, and nearest atoms are in Å from the defect's middle, with z along the normal. Moments are Hirshfeld's. A small v is a vacancy.", "notes": ["In HSE06 and r²SCAN+rVV10 neutral Nb_W–H_ad is metastable, since the same atoms are lower as another defect, which is described at the end. No barrier between them was calculated, and no other neutral value is of that form.", "At the charge +2, r²SCAN+rVV10 didn't hold a further hole at the defect.", "At the charge +1, r²SCAN+rVV10 didn't hold a further hole at the defect.", "In HSE06 the level to the charge -2 lies well inside the conduction band, and isn't listed.", "In HSE06 the charge -1 is stable over less than 0.15 eV, which is within the method's error."], "host_values": {"lattice_constants_Å": {"HSE06": [3.287], "r²SCAN+rVV10": [3.299], "rev-vdW-DF2": [3.304]}, "bonds_in_HSE06_Å": {"W–Se": [2.52]}, "band_gap_eV": {"HSE06": 2.08, "screened hybrid": 2.58, "r²SCAN+rVV10": 1.7, "rev-vdW-DF2": 1.6, "r²SCAN+rVV10 with spin–orbit coupling": 1.41, "G₀W₀ from r²SCAN, on HSE06's structure": 2.35}, "valence_band_from_the_vacuum_eV": {"HSE06": -5.47, "screened hybrid": -5.77, "r²SCAN+rVV10": -5.34, "rev-vdW-DF2": -5.31, "r²SCAN+rVV10 with spin–orbit coupling": -5.09}, "static_screening_length_in_r²SCAN+rVV10_Å": 44.1, "formation_energy_eV_per_formula_unit": {"HSE06": -1.94, "r²SCAN+rVV10": -1.62, "rev-vdW-DF2": -1.48}}, "formation_energy_when_neutral_eV": {"caution": "Some of these results are doubtful; see the notes after them.", "from bcc Nb, H₂ gas and bcc W": {"HSE06": -0.42, "r²SCAN+rVV10": -0.41, "rev-vdW-DF2": -0.22, "r²SCAN+rVV10 in the large cell": -0.42}, "on the two limits": "They are lower bounds, since a guest's own compounds with the host's elements may form first, which can raise them by several eV.", "W-rich, with Nb from bcc Nb and H from H₂ gas": {"HSE06": -0.42, "r²SCAN+rVV10": -0.41, "rev-vdW-DF2": -0.22}, "Se-rich, with Nb from bcc Nb and H from H₂ gas": {"HSE06": -2.36, "r²SCAN+rVV10": -2.03, "rev-vdW-DF2": -1.7}, "notes_on_the_results": {"caution": ["At the charge 0 the same atoms were 0.9 eV lower as another defect, in HSE06, which isn't counted."]}}, "energy_to_part_it_into_its_two_neutral_defects_eV": {"HSE06": 1.57, "r²SCAN+rVV10": 1.41, "rev-vdW-DF2": 1.37}, "charge_with_the_Fermi_level_at_mid_gap": {"HSE06": "0", "screened hybrid": "0", "r²SCAN+rVV10": "0", "rev-vdW-DF2": "0"}, "charges_stable_within_the_gap": {"HSE06": [0, -1], "screened hybrid": [0, -1]}, "charge_transition_levels": [{"transition": "(0/-1)", "caution": "Some of these results are doubtful; see the notes after them.", "from_the_vacuum_eV": {"HSE06": -3.45, "screened hybrid": -3.52, "r²SCAN+rVV10": -3.53, "rev-vdW-DF2": -3.55, "r²SCAN+rVV10 with spin–orbit coupling": -3.53, "r²SCAN+rVV10 in the large cell": -3.53}, "above_the_valence_band_eV": {"HSE06": 2.03, "screened hybrid": 2.25, "r²SCAN+rVV10": 1.82, "rev-vdW-DF2": 1.76, "r²SCAN+rVV10 with spin–orbit coupling": 1.56, "r²SCAN+rVV10 in the large cell": 1.82}, "below_the_conduction_band_eV": {"HSE06": 0.05, "screened hybrid": 0.33, "r²SCAN+rVV10": -0.11, "rev-vdW-DF2": -0.16, "r²SCAN+rVV10 with spin–orbit coupling": -0.15, "r²SCAN+rVV10 in the large cell": -0.12}, "notes_on_the_results": {"caution": ["At the charge 0 the same atoms were 0.9 eV lower as another defect, in HSE06, which isn't counted. At the charge -1 the same atoms were 0.8 eV lower as another defect, in r²SCAN+rVV10's rough search, which isn't counted."]}}], "agreement_of_the_methods": "HSE06, r²SCAN+rVV10 and rev-vdW-DF2 agree on the sign of the formation energy from the elements, and span 0.20 eV, or 48% of the largest. HSE06, screened hybrid, r²SCAN+rVV10 and rev-vdW-DF2 agree on its charge at mid-gap. From the vacuum, the 4 functionals' (0/-1) levels span 0.10 eV, or 5% of HSE06's gap.", "states": [{"charge": 0, "method": "HSE06", "net_spin_μB": 0, "structure": "One Nb lies on a site of W, with 1 H at 1.88 Å, 6 Se at 2.57 (×3), 2.60 (×2) and 2.70 Å and 6 W at 3.31 Å. One H lies 1.86 Å along the normal and 0.41 Å sideways from a site of W, with 1 Se at 1.67 Å and 1 Nb at 1.88 Å. The Nb and the H are 1.88 Å apart.", "Bader_charges_e": ["Nb +1.44", "H -0.07"], "one_electron_levels_in_the_gap_eV": {"HSE06": [], "r²SCAN+rVV10 with spin–orbit coupling": []}, "nearest_atoms": ["Nb 0.00 -0.20 0.05", "H 0.00 0.20 1.89", "Se 0.00 1.87 1.78", "Se -1.73 -1.21 1.71", "Se 1.73 -1.21 1.71", "Se 0.00 1.73 -1.63", "Se 1.67 -1.17 -1.64", "Se -1.67 -1.17 -1.64", "W -1.66 2.66 0.04", "W 1.66 2.66 0.04", "W 1.66 -3.07 0.02", "W -1.66 -3.07 0.02", "W 3.31 -0.21 0.03", "W -3.31 -0.21 0.03", "Se -3.31 1.69 1.69", "Se 3.31 1.69 1.69"], "next_states_found": [{"higher_by_eV": {"HSE06": 0.2}, "net_spin_μB": 0, "structure": "One Nb lies 0.08 Å sideways from a site of W, with 6 Se at 2.53, 2.55 (×4) and 2.58 Å and 6 W at 3.24 (×2), 3.30 (×2) and 3.44 (×2) Å. One H lies 1.34 Å beyond the sheet's outer plane of atoms, in line with a site of Se along the normal, with 1 Se at 1.47 Å. The Nb and the H are 3.75 Å apart."}]}, {"charge": -1, "method": "HSE06", "net_spin_μB": 1, "structure": "One Nb lies on a site of W, with 6 Se at 2.56 (×5) and 2.62 Å and 6 W at 3.30 (×3), 3.31 (×2) and 3.35 Å. One H lies 1.19 Å beyond the sheet's outer plane of atoms, leaning from its nearest atom, with 1 Se at 1.55 Å. The Nb and the H are 3.31 Å apart.", "largest_moments_μB": ["W 0.60", "H 0.12", "Se 0.11"], "Bader_charges_e": ["Nb +1.46", "H -0.10"], "one_electron_levels_in_the_gap_eV": {"HSE06": ["0.57: up, filled, 52% on W, 35% on Se, 12% on H", "1.86: down, empty, 50% on W, 36% on Se, 12% on H"], "r²SCAN+rVV10 with spin–orbit coupling": ["0.40: filled", "1.22: empty"]}, "charge_correction_eV": 0.74, "nearest_atoms": ["Nb 0.29 0.82 0.06", "H -0.29 -0.82 2.88", "Se -1.29 -0.20 1.88", "Se 0.30 2.74 -1.65", "Se 1.95 -0.14 -1.64", "Se -1.37 -0.15 -1.63", "Se 0.29 2.78 1.71", "Se 2.00 -0.14 1.71", "Se 0.31 -3.00 1.68", "W -1.35 -2.03 0.06", "W -1.35 3.68 0.00", "W 1.94 3.69 0.02", "W 1.95 -2.04 0.03", "W 3.60 0.82 0.02", "W -3.05 0.85 -0.08", "Se -3.02 -2.98 1.69"], "next_states_found": [{"higher_by_eV": {"HSE06": 0.02}, "net_spin_μB": 1, "structure": "One Nb lies on a site of W, with 6 Se at 2.56 Å and 6 W at 3.30 Å. One H lies 1.15 Å beyond the sheet's outer plane of atoms, leaning from its nearest atom, with 1 Se at 1.55 Å. The Nb and the H are 3.77 Å apart."}, {"higher_by_eV": {"HSE06": 0.08}, "net_spin_μB": 1, "structure": "One Nb lies 0.06 Å along the normal from a site of W, with 6 Se at 2.55 (×3), 2.57 (×2) and 2.73 Å and 6 W at 3.29 (×4) and 3.33 (×2) Å. One H lies 1.16 Å beyond the sheet's outer plane of atoms, leaning from its nearest atom, with 1 Se at 1.60 Å. The Nb and the H are 4.34 Å apart."}]}], "lowest_neutral_shapes_of_the_search": [{"method": "r²SCAN+rVV10, roughly, in the small cell", "above_the_lowest_eV": 0.0, "net_spin_μB": 0, "structure": "One Nb lies on a site of W, with 1 H at 1.88 Å, 6 Se at 2.57 (×3), 2.61 (×2) and 2.71 Å and 6 W at 3.32 Å. One H lies 1.85 Å along the normal and 0.40 Å sideways from a site of W, with 1 Se at 1.69 Å and 1 Nb at 1.88 Å. The Nb and the H are 1.88 Å apart."}, {"method": "r²SCAN+rVV10, roughly, in the small cell", "above_the_lowest_eV": 0.02, "net_spin_μB": 0, "structure": "One Nb lies on a site of W, with 1 H at 1.82 Å, 6 Se at 2.57 (×3) and 2.63 (×3) Å and 6 W at 3.32 Å. One H lies 1.83 Å along the normal from a site of W, with 1 Nb at 1.82 Å. The Nb and the H are 1.81 Å apart."}, {"method": "r²SCAN+rVV10, roughly, in the small cell", "above_the_lowest_eV": 0.21, "net_spin_μB": 0, "structure": "One Nb lies 0.08 Å sideways from a site of W, with 6 Se at 2.54, 2.56 (×4) and 2.59 Å and 6 W at 3.25 (×2), 3.31 (×2) and 3.45 (×2) Å. One H lies 1.34 Å beyond the sheet's outer plane of atoms, leaning from its nearest atom, with 1 Se at 1.48 Å. The Nb and the H are 3.78 Å apart."}, {"method": "r²SCAN+rVV10, roughly, in the small cell", "above_the_lowest_eV": 0.23, "net_spin_μB": 0, "structure": "One Nb lies on a site of W, with 6 Se at 2.57 Å and 6 W at 3.29 (×2), 3.32 (×3) and 3.34 Å. One H lies 0.14 Å beyond the sheet's outer plane of atoms, bridging two atoms, with 1 Se at 1.71 Å and 1 W at 1.80 Å. The Nb and the H are 3.56 Å apart."}], "the_same_neutral_atoms_as_another_defect": {"lower_by_eV": {"HSE06": 0.88, "r²SCAN+rVV10": 0.91}, "method": "HSE06", "net_spin_μB": 0, "structure": "One Nb lies on a site of W, with 1 H at 1.98 Å, 6 Se at 2.55 (×2) and 2.59 (×4) Å and 6 W at 3.28 (×2), 3.31 (×2) and 3.33 (×2) Å. One H lies in the sheet's middle plane, in a hollow, with 2 W at 1.90 Å and 1 Nb at 1.98 Å. The Nb and the H are 1.99 Å apart."}, "run_times": ["r²SCAN+rVV10 single point in our DFT code (48 atoms): 18 s on 4 vCPUs (AMD EPYC).", "r²SCAN+rVV10 rough relaxations of the search, up to eight in turn, in our DFT code, 19 runs (49 atoms): 79 to 2,915 s each on 4 vCPUs (AMD EPYC, Intel Xeon).", "relaxations with a learned potential, and not DFT (49 atoms): 12 s on one shared H100.", "relaxations with the learned potential PET-MAD, and not DFT (49 atoms): 128 s on 16 vCPUs (AMD EPYC).", "r²SCAN+rVV10 single point in our DFT code, 5 runs (108 to 109 atoms): 47 to 167 s each on 16 vCPUs (AMD EPYC).", "r²SCAN+rVV10 relaxation in our DFT code, 14 runs (109 atoms): 67 to 455 s each on 16 vCPUs (AMD EPYC, Intel Xeon).", "HSE06 single point in our DFT code (108 atoms): 17 s on one H200.", "HSE06 relaxation in our DFT code, 7 runs (109 atoms): 14 to 33 s each on one H200.", "HSE06 relaxation in our DFT code, 2 runs (109 atoms): 413 to 714 s each on 16 vCPUs (AMD EPYC, Intel Xeon).", "r²SCAN+rVV10 search for a lower electronic state in our DFT code, 7 runs (109 atoms): 500 to 1,551 s each on 16 vCPUs (AMD EPYC, Intel Xeon).", "HSE06 search for a lower electronic state in our DFT code, 3 runs (109 atoms): 56 to 86 s each on one H200.", "HSE06 relaxation in our DFT code (109 atoms): 26 s on one H100.", "screened hybrid single point in our DFT code (108 atoms): 36 s on one H200.", "screened hybrid single point with a search for a lower electronic state in our DFT code, 2 runs (109 atoms): 55 to 128 s each on one H200.", "rev-vdW-DF2 single point in our DFT code (108 atoms): 42 s on 16 vCPUs (AMD EPYC).", "rev-vdW-DF2 relaxation with a search for a lower electronic state in our DFT code, 3 runs (109 atoms): 135 to 227 s each on 16 vCPUs (AMD EPYC, Intel Xeon).", "r²SCAN+rVV10 spin–orbit single point in our DFT code (108 atoms): 15 s on one H200.", "r²SCAN+rVV10 spin–orbit single point with a search for a lower electronic state in our DFT code, 2 runs (109 atoms): 25 to 44 s each on one H200.", "r²SCAN+rVV10 single point in our DFT code (243 atoms): 18 s on one H200.", "r²SCAN+rVV10 relaxation in our DFT code, 2 runs (244 atoms): 22 to 38 s each on one H200.", "HSE06 search for a lower electronic state in our DFT code (109 atoms): 53 s on one H100.", "HSE06 search for a lower electronic state in our DFT code (109 atoms): 4,867 s on 32 vCPUs (Intel Xeon).", "screened hybrid single point with a search for a lower electronic state in our DFT code (109 atoms): 1,403 s on 32 vCPUs (AMD EPYC).", "r²SCAN+rVV10 spin–orbit single point with a search for a lower electronic state in our DFT code (109 atoms): 316 s on 32 vCPUs (Intel Xeon).", "r²SCAN+rVV10 relaxation in our DFT code (244 atoms): 615 s on 32 vCPUs (AMD EPYC 9755)."]}